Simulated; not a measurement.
{"formula": "Li6NBr3", "space_group": "Ibca", "property": "point defect", "of": {"defect": "Br vacancy", "site": ["Br", "8d", 0.25, 0.2306, 0]}, "method": {"name": "HSE06 supercell at one k-point, with the atoms held where r²SCAN left them after a search in PBEsol, and corrected for its size", "program": "VASP 6.6.1, with our DFT code for the band gap and the permittivities, and pydefect 0.10.1 for the correction", "known_error": "Seven anion vacancies' levels were 0.5 eV from measured ones on average."}, "notes": ["Charges from +1 to −1 were calculated, in a supercell of 80 atoms whose images lie 11.4 Å apart. There, at one mean-value k-point, away from Γ, VASP relaxed eight defect structures with PBEsol, and then, with r²SCAN, the best at each charge that the defect held. A relaxation stops, often at its first step in the second functional, once it is predicted to gain under 4 meV more in the first or 8 meV in the second, and that gain is counted. One that runs out of steps may have up to 50 meV left. The size correction (after Kumagai and Oba) uses a static permittivity of 8.0 to 8.2 by axis. Of three sites it is on the one that is lowest at a charge of +1, by 0.07 and 0.08 eV in PBEsol. Its other charges were started only there, and on another site its levels may differ. Of the five sites that Br has, only three were calculated.", "The remaining notes are on the crystal's structure and ground state.", "The gap in r²SCAN is typically 20 to 30% too narrow, by our tests."], "caution": "Some of these results are doubtful; see the notes after them.", "values": {"host_band_gap_eV": 3.49, "stable_charges": [1, 0, -1], "transition_levels": [{"charges": "+1/0", "above_valence_band_eV": 2.42, "below_conduction_band_eV": 1.07}, {"charges": "0/-1", "above_valence_band_eV": 3.05, "below_conduction_band_eV": 0.44}]}, "structure": {"cell": {"a": 11.409, "b": 11.508, "c": 22.569}, "sites": [["Li", "16f", 0.0649, 0.1058, 0.0578], ["Li", "16f", 0.1066, 0.1114, 0.4646], ["Li", "16f", 0.1123, 0.0667, 0.9465], ["Li", "16f", 0.1358, 0.142, 0.2191], ["Li", "16f", 0.1462, 0.1792, 0.8067], ["Li", "16f", 0.1839, 0.1442, 0.6934], ["N", "8a", 0, 0, 0], ["N", "8b", 0.25, 0.25, 0.25], ["Br", "8c", 0.4713, 0, 0.25], ["Br", "8d", 0.25, 0.2306, 0], ["Br", "8e", 0, 0.25, 0.1368], ["Br", "8e", 0, 0.25, 0.3857], ["Br", "16f", 0.231, 0.0102, 0.127]], "relaxed_in": "r²SCAN", "starting_structure": "a calculated one from the Materials Project"}, "ground_state": {"method": "r²SCAN", "program": "our DFT code", "energy_above_hull_meV_per_atom": 8, "magnetic_order": "none"}, "notes_on_the_results": {"notes": ["VASP then ran HSE06 on three of the defect's structures and on the perfect cell, with the atoms held. Those are the states that were stable in r²SCAN or might become so, and the hybrid hasn't tested any other charge. The valence-band top is the perfect cell's highest level, moved by r²SCAN's step from its k-point to the true top, and the gap of 3.5 eV is HSE06's by our DFT code.", "As the Fermi level rises through the gap, the defect's charge goes from +1 to 0, then −1. (+1/0) lies 2.42 eV above the valence-band top and 1.07 eV below the conduction-band bottom. (0/−1) lies 3.05 eV above the valence-band top and 0.44 eV below the conduction-band bottom.", "Counting from the valence-band top, the study from r²SCAN's energies, in the same gap, has (+1/0) at 2.37 eV; (0/−1) at 3.11 eV.", "At a charge of +1, its 6 nearest Li (at first 2.57 to 2.87 Å away) move about 0.3 Å outwards. At a charge of 0, with one unpaired electron and 33% of the atoms' spin on two Li and one N, its 6 nearest Li (at first 2.57 to 2.87 Å away) move by under 0.05 Å on average. At a charge of −1, its 6 nearest Li (at first 2.57 to 2.87 Å away) move about 0.2 Å inwards.", "HSE06 often makes so wide a gap too narrow, by a few tenths of an eV or, in the widest, by over 2 eV, so levels may lie further from one edge or both than is given, and one just inside the true gap may be missed."]}, "run_times": {"this_property": ["Our DFT code, r²SCAN single point (80 atoms, 9 k-points): 12 s on 16 vCPUs (AMD EPYC).", "Our DFT code, HSE06 single point (80 atoms, 4 k-points): 5.3 min on 32 vCPUs (AMD EPYC).", "Our DFT code, r²SCAN single point with band energies (80 atoms, 16 k-points, bands at 4 k-points): 20 s on 16 vCPUs (AMD EPYC).", "Our DFT code, r²SCAN DFPT Γ-point phonons, permittivity and Born charges with their ground state (80 atoms, 16 k-points, further k-points of its own for the field's response): 9.6 min on 16 vCPUs (AMD EPYC).", "pydefect, finite-size charge corrections, 9 runs: 2 to 3 s each on 4 vCPUs (AMD EPYC), summing to 21 s.", "Its runs, timed or not, include those on the perfect crystal, and the semilocal search for the defect's structures."]}}